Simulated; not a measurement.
{"formula": "SrGaAlTe4", "space_group": "P4/nbm", "property": "infrared spectrum", "method": {"name": "r²SCAN+rVV10, from the harmonic vibrations at Γ and the Born charges, with the response to a field in r²SCAN", "program": "dft", "known_error": "In our tests of r²SCAN on 200 measured infrared and Raman lines of 41 crystals, half of the frequencies were within 1.6% and nine in ten within 7%, soft ones worst, but no intensity was compared with a measurement."}, "notes": ["By symmetry, the optical modes are 2A1g + B1g + 4B2g + 6Eg, seen in Raman spectra alone; 4A2u + 5Eu, seen in infrared spectra alone; and A1u + 2A2g + 2B1u + B2u, seen in neither.", "Only a few kinds of bond are examined in naming a mode's motion, so it may also stretch others.", "The lines are at their harmonic, transverse frequencies. Stability away from Γ wasn't calculated. Intensities are areas, averaged over directions and for a mole of the formula as it's written. A relative one has the largest as 100, and is null where symmetry forbids the line. Brackets give the direction of the field that is absorbed. Only the main shares of the kinetic energy are given.", "The values leave out spin–orbit coupling.", "The remaining notes are on the crystal's structure and ground state.", "Without spin–orbit coupling, a narrow gap in r²SCAN+rVV10 of a compound of Sb, Te, Hg or Tl can be too wide as well as too narrow.", "With spin–orbit coupling a gap in r²SCAN+rVV10 is usually too narrow, so it needn't be nearer the real one than the gap without."], "caution": "Some of these results are doubtful; see the notes after them.", "structure": {"origin_choice": 2, "cell": {"a": 8.263, "c": 6.711}, "sites": [["Sr", "2a", 0.25, 0.25, 0], ["Ga", "2c", 0.75, 0.25, 0], ["Al", "2d", 0.75, 0.25, 0.5], ["Te", "8m", 0.076, 0.924, 0.2503]], "relaxed_in": "r²SCAN+rVV10", "starting_structure": "a calculated one, made by putting other elements into a structure from the Materials Project or the Crystallography Open Database and relaxing it with the learned potential PET-OMat"}, "values": {"infrared_active_lines": 9, "strongest_line_cm-1": 287, "its_intensity_km_per_mol": 467, "total_intensity_km_per_mol": 1733, "highest_polar_longitudinal_frequency_cm-1": 352, "lines": [{"frequency_cm-1": 43, "symmetry": "A2g", "relative_intensity": null, "raman_active": false, "kinetic_energy": "Sr 51%, Te 49%"}, {"frequency_cm-1": 58, "symmetry": "B2u", "relative_intensity": null, "raman_active": false, "kinetic_energy": "Te 100%"}, {"frequency_cm-1": 58, "symmetry": "Eg", "relative_intensity": null, "raman_active": true, "kinetic_energy": "Te 68%, Ga 15%"}, {"frequency_cm-1": 61, "symmetry": "B2g", "relative_intensity": null, "raman_active": true, "kinetic_energy": "Te 79%, Ga 18%"}, {"frequency_cm-1": 68, "symmetry": "Eu (⊥ c)", "relative_intensity": 0, "raman_active": false, "kinetic_energy": "Te 69%, Ga 20%"}, {"frequency_cm-1": 74, "symmetry": "Eg", "relative_intensity": null, "raman_active": true, "kinetic_energy": "Te 67%, Ga 16%"}, {"frequency_cm-1": 76, "symmetry": "A2u (∥ c)", "relative_intensity": 6, "raman_active": false, "kinetic_energy": "Sr 73%, Te 18%"}, {"frequency_cm-1": 77, "symmetry": "Eu (⊥ c)", "relative_intensity": 6, "raman_active": false, "kinetic_energy": "Te 70%, Sr 22%"}, {"frequency_cm-1": 79, "symmetry": "B1g", "relative_intensity": null, "raman_active": true, "kinetic_energy": "Te 100%"}, {"frequency_cm-1": 84, "symmetry": "Eg", "relative_intensity": null, "raman_active": true, "kinetic_energy": "Te 93%"}, {"frequency_cm-1": 88, "symmetry": "A2g", "relative_intensity": null, "raman_active": false, "kinetic_energy": "Te 51%, Sr 49%"}, {"frequency_cm-1": 90, "symmetry": "A1u", "relative_intensity": null, "raman_active": false, "kinetic_energy": "Te 100%"}, {"frequency_cm-1": 104, "symmetry": "Eg", "relative_intensity": null, "raman_active": true, "kinetic_energy": "Sr 67%, Te 28%"}, {"frequency_cm-1": 111, "symmetry": "Eu (⊥ c)", "relative_intensity": 54, "raman_active": false, "kinetic_energy": "Sr 56%, Te 43%"}, {"frequency_cm-1": 113, "symmetry": "B2g", "relative_intensity": null, "raman_active": true, "kinetic_energy": "Te 86%"}, {"frequency_cm-1": 113, "symmetry": "A2u (∥ c)", "relative_intensity": 0, "raman_active": false, "kinetic_energy": "Te 80%"}, {"frequency_cm-1": 121, "symmetry": "B1u", "relative_intensity": null, "raman_active": false, "kinetic_energy": "Te 100%"}, {"frequency_cm-1": 128, "symmetry": "A1g", "relative_intensity": null, "raman_active": true, "kinetic_energy": "Te 100%"}, {"frequency_cm-1": 147, "symmetry": "A1g", "relative_intensity": null, "raman_active": true, "kinetic_energy": "Te 100%"}, {"frequency_cm-1": 147, "symmetry": "B1u", "relative_intensity": null, "raman_active": false, "kinetic_energy": "Te 100%"}, {"frequency_cm-1": 186, "symmetry": "Eu (⊥ c)", "relative_intensity": 16, "raman_active": false, "kinetic_energy": "Ga 66%, Te 29%", "motion": "stretches Ga–Te"}, {"frequency_cm-1": 192, "symmetry": "Eg", "relative_intensity": null, "raman_active": true, "kinetic_energy": "Ga 62%, Te 31%", "motion": "stretches Ga–Te"}, {"frequency_cm-1": 204, "symmetry": "B2g", "relative_intensity": null, "raman_active": true, "kinetic_energy": "Ga 70%, Te 24%", "motion": "stretches Ga–Te"}, {"frequency_cm-1": 206, "symmetry": "A2u (∥ c)", "relative_intensity": 91, "raman_active": false, "kinetic_energy": "Ga 73%, Te 21%", "motion": "stretches Ga–Te"}, {"frequency_cm-1": 287, "symmetry": "Eu (⊥ c)", "relative_intensity": 100, "raman_active": false, "kinetic_energy": "Al 83%", "motion": "stretches Al–Te"}, {"frequency_cm-1": 302, "symmetry": "Eg", "relative_intensity": null, "raman_active": true, "kinetic_energy": "Al 80%", "motion": "stretches Al–Te"}, {"frequency_cm-1": 323, "symmetry": "B2g", "relative_intensity": null, "raman_active": true, "kinetic_energy": "Al 85%", "motion": "stretches Al–Te"}, {"frequency_cm-1": 332, "symmetry": "A2u (∥ c)", "relative_intensity": 98, "raman_active": false, "kinetic_energy": "Al 86%", "motion": "stretches Al–Te"}]}, "ground_state": {"method": "r²SCAN+rVV10", "program": "dft", "energy_above_hull_meV_per_atom": 1, "magnetic_order": "none"}, "notes_on_the_results": {"notes": ["The second strongest line, at 332 cm⁻¹, is 98% as strong as the strongest, so a small error could make them change places.", "The Born charges, as means over directions and each element's atoms, are 2.54 for Sr, 2.45 for Ga, 2.70 for Al and −1.92 for Te. A line's dipole needn't follow from the mean Born charges, since their principal values run from 1.70 to 2.96 for Sr, from 1.99 to 4.12 for Al and from −2.31 to −1.57 for Te."]}, "run_times": {"this_property": ["r²SCAN+rVV10 finite-difference Γ-point phonons with their ground state (14 atoms, 54 k-points): 92 s on 16 vCPUs (AMD EPYC).", "r²SCAN DFPT permittivity and Born charges with their ground state (14 atoms, 54 k-points, 250-point k-mesh for the density and further k-points of its own for the field's response): 87 s on 16 vCPUs (AMD EPYC).", "Together these used 48 vCPU-minutes."]}}